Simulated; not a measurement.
{"formula": "Sr3CeTh2P6", "space_group": "C2/m", "property": "electric field gradients and quadrupole couplings", "method": {"name": "r²SCAN+rVV10", "program": "dft", "known_error": "In our tests on 74 crystals, 83 quadrupole couplings of various elements lay typically 10% from the measured ones, and within 25% four times in five, though small ones can be far off."}, "notes": ["The gradients are for atoms at rest. Vzz is the tensor's principal value of largest size. A coupling is the size of eQVzz/h, for the isotope's tabulated quadrupole moment Q (Stone, IAEA, INDC(NDS)-0833, 2021). A site's number counts its element's sites in the structure's order.", "Spin–orbit coupling is left out, which can move the gradients at and beside Ce and Th. In our tests it moved some heavy elements' by next to nothing, and Bi's in Bi₂Se₃ by over half.", "We haven't compared a gradient at Th with measurement, so the known error doesn't cover it.", "The remaining notes are on the crystal's structure and ground state.", "r²SCAN leaves the 4f electron of trivalent Ce at the Fermi level, which can make an insulator a metal. A partly filled 4f shell has several states in r²SCAN, and a calculation can end in one that is up to 0.1 eV per atom above the lowest."], "caution": "The crystal's structure or ground state is in some doubt; see the notes after the results.", "structure": {"cell": {"a": 7.339, "b": 12.713, "c": 7.398, "beta": 109.31}, "sites": [["Sr", "2a", 0, 0, 0], ["Sr", "4g", 0, 0.3332, 0], ["Ce", "2d", 0, 0.5, 0.5], ["Th", "4h", 0, 0.1666, 0.5], ["P", "4i", 0.2448, 0, 0.723], ["P", "8j", 0.2393, 0.3352, 0.7235]], "relaxed_in": "r²SCAN+rVV10", "starting_structure": "a calculated one from the Alexandria database"}, "values": {"sites": {"Sr1": {"Vzz_1e21_V_per_m2": -2.12, "asymmetry": 0.31, "Vzz_axis": "at 47° to its shortest bond (to P)", "isotope": "87Sr", "quadrupole_coupling_size_MHz": 15.6, "highest_NQR_line_MHz": 2.59}, "Sr2": {"Vzz_1e21_V_per_m2": -2.04, "asymmetry": 0.12, "Vzz_axis": "at 45° to its shortest bond (to P)", "isotope": "87Sr", "quadrupole_coupling_size_MHz": 15.0, "highest_NQR_line_MHz": 2.5}, "Ce": {"Vzz_1e21_V_per_m2": 4.57, "asymmetry": 0.04}, "Th": {"Vzz_1e21_V_per_m2": 9.85, "asymmetry": 0.0, "isotope": "229Th", "quadrupole_coupling_size_MHz": 741, "highest_NQR_line_MHz": 222}, "P1": {"Vzz_1e21_V_per_m2": 0.95, "asymmetry": 0.12}, "P2": {"Vzz_1e21_V_per_m2": 0.96, "asymmetry": 0.14}}}, "ground_state": {"method": "r²SCAN+rVV10", "program": "dft", "energy_above_hull_meV_per_atom": 1, "magnetic_order": "none"}, "notes_on_the_results": {"notes": ["The remaining notes are on the crystal's structure and ground state.", "At its size, the gap in r²SCAN+rVV10 is typically 20 to 40% too narrow, by our tests, and can be under half the real one.", "Its Ce comes out tetravalent, with no moment, which is doubtful in a compound without N, O, F or Cl: in our tests Ce was trivalent in all 30 such compounds that had a gap and a measured structure, though most of their formulas ask for that. So the real crystal, if it exists, may have moments on Ce, and then a narrower gap or none, whatever the method's usual error."]}, "run_times": {"this_property": ["r²SCAN+rVV10 single point with electric field gradients (12 atoms, 5×5×5 k-mesh): 14 s on 16 vCPUs (Intel Xeon)."]}}